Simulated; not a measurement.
{"property": "capture of carriers at a defect's level", "host": "zinc-blende GaAs", "formula": "GaAs", "space_group": "F-43m", "defect": "O on a site of As next to Sn on a site of Ga", "symbol": "O_As–Sn_Ga", "level": "(+1/0)", "series": ["Capture at the levels of O_As–Sn_Ga in zinc-blende GaAs", "Capture at the (+1/0) level of O_As in zinc-blende GaAs, alone and with a neighbouring defect", "Capture at the (+1/0) level of Sn_Ga in zinc-blende GaAs, alone and with a neighbouring defect"], "method": "Every value is calculated by DFT, and not measured, in our plane-wave PAW DFT code. Each is under its method's name: the screened hybrid HSE06; DD-r²SCAN, which is r²SCAN with a share of 1/ε∞ = 0.086 of unscreened exact exchange; the middle-range hybrid HISS; or plain r²SCAN, whose gap is too narrow. The cell has 216 sites, on r²SCAN's lattice, with one mean-value k-point and smooth cutoffs centred on 510 eV (HSE06 and HISS) and 540 eV (DD-r²SCAN and r²SCAN). The defect's runs and the band edges take large frozen cores for As. Each charge's start came from a search of many sites, shapes and spins in r²SCAN and HSE06, on an earlier build. HSE06 relaxed those starts. To find two states that a downhill path joins, one charge's structure is then given the other charge and relaxed. Each method relaxed both states at those spins, and followed each along the line through the minima, with closed shells kept unpolarised. Lower electronic states were searched for at both minima's structures, and not at the other points. The points take a looser SCF tolerance than the default, which moved a test's energy by under 0.2 meV. Where the carrier leaves its orbital on the defect, the difference of the two curves is extended as a straight line. Levels have Kumagai and Oba's correction (Phys. Rev. B 89, 195205), and count from that method's own band edges. The ions beyond the cell are added, as a second vibration that a point charge displaces, to the relaxation energies, Huang–Rhys factors, light, barriers and cross-sections. Cross-sections follow Alkauskas, Yan and Van de Walle (Phys. Rev. B 90, 075202), on each method's anharmonic curves. All take HSE06's electron–phonon coupling with the bands within 26 meV of the edge, uncorrected for the cell's charge, and a point charge's Sommerfeld factor at HSE06's harmonic mean mass. That analysis is by our own code. There is no spin–orbit coupling, dispersion term, vibrational entropy or narrowing of the gap by vibrations.", "lab_check": {"result": "This kind missed most of the marks that were set before it was compared with measurements. Only its levels passed. The figures are HSE06's, mostly for Si, Ge and GaN, and no gate oxide or silicon nitride was checked.", "levels": "Passed in HSE06 and DD-r²SCAN, and missed in the other two. 55 of 57 were found, and missed by 0.13 eV on average (10% of the gap), and by up to 0.67. DD-r²SCAN's missed by 0.13, HISS's by 0.18 and r²SCAN's by 0.28. Differences within a host missed by 0.14 eV, which is 90% of their mean size, though those over 0.2 eV had the right sign in 93% of pairs. The only three in oxides (Ga₂O₃ and ZnO) were all about 0.4 eV too shallow (34 to 71% of their depth). HSE06's gaps of GaN and AlN are 8% too narrow, and the other hybrids' 5 to 16% too wide. Oxides' gaps may be further off.", "relaxation_energies": "Missed. 20 were too large by 0.17 eV on average (53% of the measured mean), as an offset and not a factor, and the other hybrids' were larger still. In GaN about 0.07 eV of that comes from how the measured ones are defined. Changes within a host were good to 28%, and those over 0.1 eV had the right sign in 96% of pairs. Ten phonon energies were 37% too low, largely as they leave out the ions beyond the cell.", "light": "Missed. All 16 energies were too low, by 0.45 eV on average (17%; DD-r²SCAN's missed by 12% and HISS's by 11%) and by up to 1.3 in ZnO, though changes over 0.2 eV within a host all had the right sign. Ten widths in GaN were within 11% on average, but their order was unreliable.", "cross_sections": "Missed badly. 30 of 44 got a value. The 16 that release under three times their relaxation energy were off by a median factor of 10, and by up to 10⁵. The other 14 were off by a median factor of about 6,000, and by up to 10¹⁰ or more, nearly all too low, as were all 7 at attractive centres.", "barriers": "Missed. The cross-sections' own had a value for only 11, which missed by 0.02 eV on average, or as much as their size. Of the 16 classical barriers on the curves, 8 were under 0.1 eV, and the rest were 0.12 to 2.3 eV. So a high barrier or a small cross-section here doesn't show that the real capture is slow."}, "known_error": "A random sample, of 69 levels of 25 defects, was repeated in HSE06 in a cell about twice as large, at one k-point. In gaps over 2 eV the levels moved by 0.3% of the gap on average, the relaxation energies by 1.5% of their mean and the barriers by 5% of theirs. In narrower gaps those were 1.3%, 7% and 27%, the last mostly in a few cases. Cross-sections typically moved under twofold, but at worst by over 10⁵ (in Ge). By the later, fuller set of those repeats, about one in nine distances between the minima, and one in seven Huang–Rhys factors, moved by 10% or more. Searching 26 crossings in all coordinates changed their barriers by about 20% of their mean, and lowered 5 by over 0.1 eV. In a small cell, VASP's HSE06 repeated 172 sums of the two relaxation energies to 0.3% of their mean in the wider gaps, and to 0.5% in the narrower. In one more it ended in another electronic state, and was 55% higher. A barrier that rests on an extended curve is rough. Searching 61 defects again, with three times the random moves, found a lower state at 7 of their 183 stable charges (4%).", "definitions": "Q is the mass-weighted distance along the straight line from the higher charge's minimum (x = 0) to the lower's (x = 1). A charge's relaxation energy is its energy at the other's structure above its own minimum. Its phonon energy is from the cell's curvature along Q about that minimum, and its Huang–Rhys factor counts the phonons in its relaxation. A barrier on the curves is the least classical energy at which the two states meet, with the carrier at its band's edge. Tunnelling or a crossing off the line can make a real activation energy far lower, and a repulsive centre's field adds to it. Marcus's is (released − λ)²/4λ, for the mean relaxation energy λ, where the two are within twofold. A capture is inverted if it releases more than the final charge's relaxation energy. Light's energies are vertical ones, between the level and that band's edge. They're given where they lie in the gap and both charges keep the carrier on the defect, and don't show that it glows. A width is at half height, for a Gaussian. It takes one vibration along the line for all those in the cell, and so is narrower than they would give wherever soft and stiff ones both take part. A cross-section is for direct capture by many phonons alone, into one final structure, and is the coefficient over √(3kT/m), with the density-of-states mass. It leaves out capture through excited or hydrogen-like states, other vibrations, Auger capture and light, so a real one can be far larger. The carrier is taken to be in its band, though many oxides trap holes by themselves. A host's atom between the sites, with an empty site beside it, has sometimes just swung aside by about 1 Å, with its bonds whole. A small v is a vacancy.", "notes_with_values_in_HSE06_unless_they_name_another_method": ["Some of these results are doubtful; see the notes after them."], "band_gap_eV": {"HSE06": 1.35, "DD-r²SCAN": 1.35, "HISS": 1.72, "r²SCAN": 0.96}, "level_above_valence_band_eV": {"HSE06": 0.17, "DD-r²SCAN": 0.19, "HISS": 0.33, "r²SCAN": 0.0}, "distance_between_the_minima_u½Å": {"HSE06": 3.77, "DD-r²SCAN": 3.64, "HISS": 3.84, "r²SCAN": 3.4}, "longest_move_of_an_atom_Å": {"HSE06": 0.28, "DD-r²SCAN": 0.26, "HISS": 0.29, "r²SCAN": 0.27}, "part_of_each_relaxation_energy_from_ions_beyond_the_cell_eV": 0.01, "states": [{"charge": 1, "net_spin_μB": 1, "structure_in_HSE06": "One O lies 0.60 Å from a 4-fold site of As, with 3 Ga at 2.01 to 2.02 Å. One Sn lies on a 4-fold site of Ga, with 3 As at 2.61 Å and 1 O at 2.98 Å. Those two atoms are 2.98 Å apart.", "relaxation_is_a_rough_one_from_an_extended_curve_in": "HSE06, DD-r²SCAN and r²SCAN", "relaxation_energy_eV": {"HSE06": 0.32, "DD-r²SCAN": 0.29, "HISS": 0.36, "r²SCAN": 0.25}, "phonon_energy_meV": {"HSE06": 14, "DD-r²SCAN": 14, "HISS": 14, "r²SCAN": 14}, "Huang_Rhys_factor": {"HSE06": 22.0, "DD-r²SCAN": 20.0, "HISS": 24.0, "r²SCAN": 17.0}}, {"charge": 0, "net_spin_μB": 0, "structure_in_HSE06": "One O lies 0.89 Å from a 4-fold site of As, with 3 Ga at 1.98 to 1.99 Å. One Sn lies 0.35 Å from a 4-fold site of Ga, with 3 As at 2.66 Å and 1 O at 2.99 Å. Those two atoms are 2.99 Å apart.", "relaxation_energy_eV": {"HSE06": 0.36, "DD-r²SCAN": 0.34, "HISS": 0.4, "r²SCAN": 0.3}, "phonon_energy_meV": {"HSE06": 15, "DD-r²SCAN": 15, "HISS": 15, "r²SCAN": 15}, "Huang_Rhys_factor": {"HSE06": 24.0, "DD-r²SCAN": 23.0, "HISS": 26.0, "r²SCAN": 20.0}}], "electron_capture": {"reaction": "O_As–Sn_Ga(+1) + e⁻ → O_As–Sn_Ga(0)", "centre": "attractive", "energy_released_eV": {"HSE06": 1.19, "DD-r²SCAN": 1.16, "HISS": 1.39, "r²SCAN": 0.96}, "barrier_rests_on_an_extended_curve_in": "HSE06, DD-r²SCAN and HISS", "barrier_on_the_curves_eV": {"HSE06": 0.94, "DD-r²SCAN": 0.9, "HISS": "0.6 to 1.0, by where the extension begins", "r²SCAN": 0.63}, "Marcus's_barrier_eV": {"HSE06": 0.53, "DD-r²SCAN": 0.56, "HISS": 0.66, "r²SCAN": 0.43}, "emitted_light_eV": {"HSE06": 0.83, "DD-r²SCAN": 0.82, "HISS": 0.99, "r²SCAN": 0.66}, "its_width_at_0_K_eV": {"HSE06": 0.17, "DD-r²SCAN": 0.17, "HISS": 0.18, "r²SCAN": 0.16}, "doubts_on_the_cross_section": "In HSE06 the capture releases over three times its relaxation energy, where one vibration gives far too little, and other routes usually take over. An attractive centre often captures much faster through its hydrogen-like states.", "direct_multiphonon_cross_section_at_300_K_cm²": {"HSE06": 1.6e-23, "DD-r²SCAN": 3.3e-23, "r²SCAN": 1.5e-20}, "its_range_among_the_hybrids_in_decades": 0.3, "in_HSE06": {"coupling_eV_per_u½Å": 0.061, "coupling_taken_at": "O_As–Sn_Ga(+1)", "Sommerfeld_factor_at_300_K": 3.2, "coefficient_at_300_K_cm³_per_s": 7.5e-16, "cross_section_cm²": {"150 K": "under 1e-24", "450 K": 3.3e-21}, "its_activation_energy_near_300_K_eV": 0.35}}, "hole_capture": {"reaction": "O_As–Sn_Ga(0) + h⁺ → O_As–Sn_Ga(+1)", "centre": "neutral", "energy_released_eV": {"HSE06": 0.17, "DD-r²SCAN": 0.19, "HISS": 0.33, "r²SCAN": 0.0}, "barrier_rests_on_an_extended_curve_in": "DD-r²SCAN and r²SCAN", "barrier_on_the_curves_eV": {"HSE06": 0.02, "DD-r²SCAN": 0.01, "HISS": 0.0, "r²SCAN": 0.07}, "Marcus's_barrier_eV": {"HSE06": 0.02, "DD-r²SCAN": 0.01, "HISS": 0.0, "r²SCAN": 0.07}, "absorbed_light_that_frees_the_carrier_eV": {"HSE06": 0.52, "DD-r²SCAN": 0.53, "HISS": 0.73, "r²SCAN": 0.3}, "direct_multiphonon_cross_section_at_300_K_cm²": {"HSE06": 1.1e-14, "DD-r²SCAN": 1.8e-14, "HISS": 3.5e-14, "r²SCAN": 7.7e-16}, "its_range_among_the_hybrids_in_decades": 0.5, "in_HSE06": {"coupling_eV_per_u½Å": 0.017, "coupling_taken_at": "O_As–Sn_Ga(+1)", "Sommerfeld_factor_at_300_K": 1.0, "coefficient_at_300_K_cm³_per_s": 1.6e-07, "cross_section_cm²": {"150 K": 1e-14, "450 K": 9.3e-15}, "its_activation_energy_near_300_K_eV": -0.01}}, "agreement_between_methods": {"the_level_lies": {"in the gap's lower half": "HSE06, DD-r²SCAN, HISS and r²SCAN"}, "the_lower_barrier_on_the_curves_is": {"the hole's": "HSE06, DD-r²SCAN and r²SCAN"}, "the_electron's_capture_is": {"inverted": "HSE06, DD-r²SCAN, HISS and r²SCAN"}, "the_hole's_capture_is": {"not inverted": "HSE06, DD-r²SCAN, HISS and r²SCAN"}, "range_of_λ_among_the_hybrids_as_percent_of_its_mean": 19}, "atoms_in_HSE06": {"orbital_that_takes_the_carrier": "By Löwdin's projections at x = 0.5 and one k-point, which can make like atoms differ, it has 38% on Sn1 (mostly p), 7% on As3 (mostly p), 6% on As2 (mostly p), 6% on As1 (mostly p) and 6% on O1 (mostly p), and 10% on the half of the atoms that is furthest from the defect.", "bonds_and_near_distances_that_change_most_Å_from_+1_to_0": ["As3–Sn1 2.610 → 2.660", "As1–Sn1 2.608 → 2.658", "As2–Sn1 2.608 → 2.658", "Ga6–As3 2.467 → 2.433", "Ga4–As2 2.467 → 2.433", "Ga5–As1 2.467 → 2.433"], "columns": "atom | place at x = 0, in Å from the defect's middle | move to x = 1, in Å | moments at x = 0 and 1, in μB | Bader charges likewise", "nearest_atoms": ["O1 | 0.86 -0.86 -0.86 | 0.16 -0.16 -0.16 | 0.07 0.00 | -1.32 -1.33", "Sn1 | -0.86 0.86 0.86 | 0.16 -0.16 -0.15 | 0.38 0.00 | 0.74 0.61", "Ga1 | 1.83 -1.83 0.61 | 0.01 -0.01 -0.03 | 0.01 0.00 | 1.06 1.07", "Ga2 | 1.83 0.61 -1.83 | 0.01 -0.03 -0.01 | 0.01 0.00 | 1.05 1.07", "Ga3 | -0.61 -1.83 -1.83 | 0.03 -0.01 -0.01 | 0.01 0.00 | 1.05 1.07", "As1 | 0.55 2.41 2.41 | -0.07 -0.02 -0.02 | 0.08 0.00 | -0.78 -0.82", "As2 | -2.41 -0.55 2.41 | 0.02 0.07 -0.02 | 0.08 0.00 | -0.78 -0.82", "As3 | -2.41 2.41 -0.56 | 0.02 -0.02 0.08 | 0.08 0.00 | -0.79 -0.83", "Ga4 | -3.79 0.96 3.79 | 0.01 -0.01 -0.01 | 0.02 0.00 | 0.81 0.82", "Ga5 | -0.96 3.79 3.79 | 0.01 -0.01 -0.01 | 0.02 0.00 | 0.81 0.82", "Ga6 | -3.79 3.79 0.96 | 0.01 -0.01 -0.01 | 0.02 0.00 | 0.82 0.82"]}, "curves_in_HSE06": {"columns": "x | Q in u½Å | the cell's energy in eV above its own minimum, of O_As–Sn_Ga(+1) | of O_As–Sn_Ga(0). Brackets mark a point that the curve leaves out, as one charge's electrons are changing their state there or before it, and a dash one that wasn't obtained.", "points": ["-2.98 | -11.25 | 2.506 | –", "-2.05 | -7.75 | 1.352 | (2.504)", "-1.32 | -4.99 | 0.593 | 1.607", "-0.65 | -2.46 | 0.146 | 0.881", "0.00 | 0.00 | 0.000 | 0.342", "0.25 | 0.94 | 0.020 | 0.196", "0.50 | 1.89 | 0.080 | 0.088", "0.75 | 2.83 | 0.174 | 0.022", "1.00 | 3.77 | (0.278) | 0.000", "1.63 | 6.14 | (0.476) | 0.145", "2.27 | 8.58 | – | 0.603", "2.94 | 11.09 | – | 1.396", "3.65 | 13.76 | – | 2.586"]}, "host_crystal": {"primitive_cell_Å": ["2.8340 -2.8341 0.0000", "-2.8340 0.0000 -2.8340", "2.8340 2.8341 0.0000"], "supercell_matrix": [[3, 6, 3], [3, 0, 3], [3, 0, -3]], "nearest_image_Å": 17, "means_over_directions_in_r²SCAN": {"optical_permittivity": 11.67, "static_permittivity": 13.6, "mean_longitudinal_optical_phonon_meV": 36}, "masses_of_one_band_and_valley_in_HSE06": {"electron": {"density_of_states": 0.061, "harmonic_mean": 0.061}, "hole": {"density_of_states": 0.58, "harmonic_mean": 0.13}}}, "notes_on_the_results": {"notes_with_values_in_HSE06_unless_they_name_another_method": ["O_As–Sn_Ga(+1) is never the lowest charge (a negative U), by at least 0.05 eV: +2 and 0 are equal at 0.22 eV from the valence band's edge.", "In HISS the range of the electron's barrier includes an extension from a point at which two orbitals seem to mix, which tends to be too high.", "In this host bonds that should be equal can come out slightly unequal. "]}, "run_times": ["HSE06 relaxation and search for lower electronic states in our DFT code, 3 runs (216 atoms): 47 to 74 s each on one H100.", "HSE06 in our DFT code: both charges' relaxations, the points of both curves, and the searches for lower electronic states (216 atoms): 489 s on one H100.", "HSE06 relaxation of the perfect supercell, and band edges in the primitive cell, in our DFT code (216 atoms): 16 s on one H100.", "HSE06 electron–phonon couplings with the band edges in our DFT code (216 atoms): 556 s on one H100.", "DD-r²SCAN in our DFT code: both charges' relaxations, the points of both curves, and the searches for lower electronic states (216 atoms): 561 s on one H100.", "DD-r²SCAN relaxation of the perfect supercell, and band edges in the primitive cell, in our DFT code (216 atoms): 33 s on one H100.", "HISS in our DFT code: both charges' relaxations, the points of both curves, and the searches for lower electronic states (216 atoms): 498 s on one H100.", "HISS relaxation of the perfect supercell, and band edges in the primitive cell, in our DFT code (216 atoms): 32 s on one H100.", "r²SCAN in our DFT code: both charges' relaxations, the points of both curves, and the searches for lower electronic states (216 atoms): 3,312 s on 32 vCPUs (AMD EPYC 9755).", "r²SCAN relaxation of the perfect supercell, and band edges in the primitive cell, in our DFT code (216 atoms): 182 s on 32 vCPUs (Intel Xeon)."]}